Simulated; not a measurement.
{"formula": "Sr2AuIn", "space_group": "P2_1/m", "property": "Mössbauer parameters", "of": {"nucleus": "197Au"}, "method": {"name": "r²SCAN", "program": "dft", "known_error": "Those of linear gold(I) were 11 to 38% too small, and those of square-planar gold(III) up to 1.9 mm/s off, most of all where the measured one is near zero."}, "notes": ["Spin–orbit coupling is left out, which can move the gradients at and beside Au and In. In our tests it moved some heavy elements' by next to nothing, and Bi's in Bi₂Se₃ by over half.", "The line was fitted to shifts from −1.47 to +2.45 mm/s, so one outside that range may be further off."], "structure": {"cell": {"a": 6.435, "b": 4.601, "c": 9.352, "beta": 107.3}, "sites": [["Sr", "2e", 0.1978, 0.25, 0.417], ["Sr", "2e", 0.7272, 0.25, 0.9389], ["Au", "2e", 0.1492, 0.25, 0.787], ["In", "2e", 0.6414, 0.25, 0.2856]], "relaxed_in": "r²SCAN", "starting_structure": "a calculated one from the Alexandria database"}, "values": {"sites": {"Au": {"isomer_shift_mm_per_s": null, "quadrupole_splitting_mm_per_s": 2.3, "Vzz_1e21_V_per_m2": 20.0, "asymmetry": 0.72, "Vzz_axis": "at 88° to its shortest bond (to In)"}}}, "ground_state": {"method": "r²SCAN", "program": "dft", "energy_above_hull_meV_per_atom": 68, "magnetic_order": "none"}, "notes_on_the_results": {"notes": ["The parameters are for atoms at rest. Velocities are for the γ ray of 77.3 keV. The splitting has the sign of eQVzz, for the ground level's tabulated quadrupole moment Q of +547 mb (Stone, IAEA, INDC(NDS)-0833, 2021).", "At Au the isomer shift comes out as +5.69 mm/s.", "By Löwdin's projections in the DFT code, Au's d orbitals hold 9.68 electrons, and dxy + dx²−y² − (dxz + dyz)/2 − dz² is −0.04, with z along the axis of Vzz. These counts move charge from anions to cations, so they compare only between sites with like neighbours, and to about 0.03 electron. A positive imbalance makes Vzz more positive, but uneven p orbitals, which aren't counted, often outweigh it.", "The isomer shift is against a source in Pt, from the density at the nucleus by a straight line that is fitted to the measured shifts of 12 sites. It misses those by nearly a fifth of their range, so the shift isn't given as a value."]}, "run_times": {"this_property": ["r²SCAN single point with electric field gradients (8 atoms, 1,512 k-points): 40 s on 16 vCPUs (Intel Xeon).", "r²SCAN single point with electric field gradients on a coarser k-mesh as a check (8 atoms, 700 k-points): 2.5 min on 4 vCPUs (Intel Xeon).", "r²SCAN single point (8 atoms, 336 k-points): 21 s on 16 vCPUs (Intel Xeon).", "Together these used 26 vCPU-minutes."]}}